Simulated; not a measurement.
{"title": "A matched pair for the selective deposition of Mo: MoCp₂H₂, with BuSH as the inhibitor, on Mo(110) and on Si₃N₄", "precursor": "MoCp₂H₂ [bis(cyclopentadienyl)dihydridomolybdenum]", "inhibitor": "BuSH [butanethiol]", "co-reactant": "H₂ [hydrogen]", "series": ["Selective deposition: each precursor, after BuSH [butanethiol], on two surfaces. The first is bare Mo(110), and the second is amorphous Si₃N₄ with 4.3 NH₂ and 4.3 NH per nm²", "Selective deposition: MoCp₂H₂ [bis(cyclopentadienyl)dihydridomolybdenum], after each inhibitor, on two surfaces. The first is bare Mo(110), and the second is amorphous Si₃N₄ with 4.3 NH₂ and 4.3 NH per nm²"], "method": "Plane-wave PAW DFT, on periodic slabs. Learned potentials quenched any glass and proposed the poses and paths, and r²SCAN+rVV10 refined the lowest, so it gives the structures, bond lengths and charges. The other functionals' energies are single points on those structures, with hybrids only where the slab has a gap. A lower pose or path may exist, and only a few sorts of first reaction were searched. On a layer those were up to three sorts at what is left of the surface, and one attack on the inhibitor.", "known_errors": "Such calculations failed our test of whether they predict a measured selectivity. A kinetic rule, which we fixed beforehand, turned their energies into a call of growth on one surface, on the other, or with no selectivity. It was right for 22 of 50 published cases (44%), where always saying “no selectivity” is right for 25. Of the 25 selective cases it got 6 and had 3 backwards, and it called 9 of the other 25 selective. Where all the functionals agreed it was right for 19 of 38. On 24 further cases it got 11, as does that same guess. This tests the slabs, the energies and that rule together, and says nothing of any one energy's accuracy. The simpler comparisons of rates that are given here weren't tested themselves, and neither they nor the methods' agreement should be read as a forecast of whether or where a film grows. Each surface is one small, ideal patch, which is taken to stay as it is. A rate is that of the most reactive site that was found, however scarce, so a face with few such sites can seem as reactive as one with many. Steps, grain boundaries, dirt, later reactions, the precursor's decomposition in the gas and the growth of nuclei are left out, so a ratio of first steps' rates isn't a film's selectivity. This method's transition states missed our check against measurements: r²SCAN+rVV10 put 18 of 19, mostly of small molecules on silicon and metals, lower against the gas than experiments do, and was off by 0.38 eV on average (76% of their mean size, or 3.7 decades in a rate at 250 °C), and rev-vdW-DF2 by 0.30 eV (59%). A second check judged r²SCAN+rVV10's mean errors by pass marks that we fixed beforehand. Its measurements are mostly of small molecules, and its desorptions mostly of weakly bound ones, near 200 K. The 55 free-energy barriers to desorption from metals were 22% off, mostly too high, which passes, but is no better than guessing one value for all (rev-vdW-DF2 was 30% off, mostly too low, and misses). Without Au and Ag r²SCAN+rVV10's error is 32%, which would miss. The 31 on bare oxides and graphite were 18% off, which passes (rev-vdW-DF2 was 29% off, and misses). The 20 prefactors of desorption were 1.5 decades off, mostly too high, which only just passes, but is no better than guessing one value for all. The 16 free-energy barriers to a first reaction on metals were 26% off, mostly too low, which misses (rev-vdW-DF2 was 26% off, mostly too low, and misses). The 14 free-energy barriers to a layer's decomposition on metals were 51% off, mostly too high, which misses, and is no better than guessing one value for all (rev-vdW-DF2 was 50% off, and misses). The worst was four times too high, in a perfect layer that left its fragments no free site, and 3 more layers gave no value. The 10 chances that a precursor reacts at a collision were 4.2 decades off, too high in 8, which misses, and is no better than guessing one value for all (rev-vdW-DF2 was 4.0 decades off, too high in 8, and misses). About half of those references are our estimates from the dose that saturates a face, whereas the calculation is for its best site. The 12 chances that H₂ or CH₄ reacts at a collision with a metal were 1.6 decades off, too high in 12, which passes (rev-vdW-DF2 was 1.0 decades off, too high in 10, and passes). The 43 full layers' densities were 27% off, which misses. On metals the outcome was right for 42 of 43 molecules that react on heating, and 18 of 27 that leave whole, which misses. Another 5 of its slowest cases hadn't ended. No rate was checked for a precursor of Mo, Ru or Hf, on a native oxide, or for any precursor on a layer. The Si₃N₄ slab isn't in its lowest form. The values here count from the slab as it was prepared, unless they say otherwise.", "definitions": "Energies are electronic ones, in eV, with no zero-point term. A binding energy, a top and a reaction energy count from the surface and the molecule apart, and are negative where they lie lower. A reaction's top is its highest saddle, or what stands in for one, and its products may lie higher still. Its barrier is that top above the whole molecule's bound state, as it's given. No barrier was searched between that state and the gas or a path's start, so the desorption barrier is taken as the binding's size. A reaction's values are those of the site where its path was followed, and its product may lie lower at another. A table of the fastest reaction's rates takes each method's own fastest at each temperature. But on a layer each reaction's way in from the gas was followed too, and gives the top where it's the harder step. A layer's loss counts from the intact layer, with any co-reactant apart. It's that of one of the better-held molecules, so a weaker one may go sooner, and the last ones later. A method that has no value for it is given r²SCAN+rVV10's in the fates. Those and the uptakes are a freshly dosed layer's, before any co-reactant. A star marks what is bound to the surface, and ·H a molecule or ligand that has taken up a hydrogen.", "rates": {"about": "Rates are by transition-state theory, from each named method's energies on r²SCAN+rVV10's structures, with a value for each temperature. The spread is the range of the methods' logarithms. rev-vdW-DF2 and optB88-vdW are close kin, so their agreement shows little. Gases are ideal, with their translation, rigid rotation, symmetry number and spin. Calculated vibrations are r²SCAN+rVV10's harmonic ones, of the whole molecule and of the surface's light atoms that it engages. A small imaginary one counts as real, and any under 50 cm⁻¹ is raised to that. Estimated vibrations come from a rule of ours, which turns a gas's rigid motions into soft vibrations and is fitted to calculated ones, so their prefactors are only typical ones. On 919 calculated states, most of them outside that fit, it misses the free energy's thermal part by 12% on average (about 13-fold in a rate at 280 °C), and by far more with bulky ligands, so it's shifted to match a like calculated state where there is one. For a bulky precursor that is bonded or reacting on an insulator's layer, that shift instead comes from fits of ours to how tightly its structure is held, made on about 4,000 calculated states. With each face left out in turn, they miss those states' thermal part by 5% on average (about threefold in a rate at 250 °C). They're less sure in the most crowded states, and at a top that is no saddle. On a conductor's layer the same fits are used, and are less sure, since they were made on insulators. They're corrected there by half of their mean miss on the clean face, for that precursor or else for others. Every site is taken to cover 0.2 nm², to match the calculated one, to ignore its neighbours and to trap each molecule that strikes it while it's empty. Desorption follows from that by detailed balance. “At once” marks a constant over kT/h, about 10¹³ s⁻¹, where this theory fails and no spread is given. A reaction's rate is how fast an unreacted site is converted for good, if that were its only reaction. A product can fall back until its by-product leaves, or until a further step uses it up, which is assumed to take a second. Only the time that a site spends unreacted is counted, so a rate can exceed that step's. A layer's group that leaves as a molecule counts as lost only once it's in the gas. An H atom that splits off an arriving molecule on a metal is assumed not to return. The rate includes the wait for a molecule, so it can't exceed the collisions, and methods that all reach that limit may still differ on the barrier. Tunnelling, other conformers and a weakly bound molecule's free gliding are left out, so the spread isn't the whole error. These are single steps on an ideal face, and not rates of growth.", "celsius": [150, 250, 350], "pressures_Pa": {"precursor": 10, "inhibitor": 100, "co-reactant": 100}}, "surfaces": {"Mo(110)": {"is": "bare Mo(110)", "work_function_eV": {"r²SCAN+rVV10": 4.74}}, "Si₃N₄": {"is": "amorphous Si₃N₄ with 4.3 NH₂ and 4.3 NH per nm²", "note": "This is one patch of 1.2 nm² of one glass, whose sites differ from each other and from other patches'. Its top has tetrahedra that share an edge, which may be unusually reactive.", "slab's_band_edges_from_the_vacuum_eV": {"r²SCAN+rVV10": {"highest_filled": -4.53, "lowest_empty": -0.76}, "HSE06-D3(BJ)": {"highest_filled": -5.15, "lowest_empty": -0.75}}}}, "precursor_on_the_clean_surfaces": {"Mo(110)": {"doubts": ["Some of these results are doubtful; see the notes after them."], "whole_molecule": {"held_by": "4 bonds between its Mo and the face's Mo, 7 bonds between its C and the face's Mo and 2 bonds between its H and the face's Mo", "shortest_distances_Å": {"its Mo to the face's Mo": 2.64, "its C to the face's Mo": 2.18, "its H to the face's Mo": 1.93}, "its_most_stretched_bond": "Mo–C, by 85%", "bader_charge_of_the_bound_molecule_e": -1.65, "binding_energy_eV": {"r²SCAN+rVV10": -3.6, "rev-vdW-DF2": -3.22, "optB88-vdW": -3.04, "spread": "0.56 eV (16%)"}, "vibrations": "calculated", "desorption": {"log10_prefactor_per_second_at_250_C": 18.3, "log10_rate_constant_per_second": {"r²SCAN+rVV10": [-25.8, -17.3, -11.6], "rev-vdW-DF2": [-21.2, -13.6, -8.5], "optB88-vdW": [-19.2, -12.0, -7.1], "spread": [6.6, 5.3, 4.5]}}}, "fastest_reaction_by_r²SCAN+rVV10_at_250_C": {"equation": "MoCp₂H₂ → MoH(C₅H₅)₂* + H*", "doubts": ["Some of these results are doubtful; see the notes after them."], "sort": "scission of its Mo–H bond", "lengths_at_its_top_Å": {"Mo–H, parting": 1.85}, "bader_charge_of_the_gas's_atoms_at_its_end_e": -1.76, "reaction_energy_eV": {"r²SCAN+rVV10": -4.38, "rev-vdW-DF2": -3.92, "optB88-vdW": -3.73, "spread": "0.65 eV (15%)"}, "vibrations": "calculated", "log10_prefactor_per_second_at_250_C": 12.9, "notes_on_the_results": {"doubts": ["Another proposed path, which might be lower, came to nothing in DFT.", "Its saddle is very loose, or another motion's."]}}, "other_reactions": [{"equation": "MoCp₂H₂ → C₁₀H₁₁Mo* + H*, by C–H scission", "r²SCAN+rVV10": {"reaction_energy_eV": -3.77}}], "notes_on_the_results": {"doubts": ["The bound molecule has a bond far longer than in the gas (Mo–C, by 85%), so it's only loosely called whole. Its binding, and the barriers that count from it, are those of a molecule that has already opened or partly come apart."]}}, "Si₃N₄": {"cell": "1.16 nm², 105 atoms before the gas, 1×1 k-points and 510 eV", "whole_molecule": {"held_by": "1 dihydrogen bond between its H and the face's H", "shortest_distances_Å": {"its H to the face's H": 1.98}, "bader_charge_of_the_bound_molecule_e": 0.03, "binding_energy_eV": {"r²SCAN+rVV10": -0.87, "rev-vdW-DF2": -0.76, "optB88-vdW": -0.96, "HSE06-D3(BJ)": -0.99, "ωB97M-V": -0.96, "spread": "0.23 eV (26%)"}, "vibrations": "calculated", "desorption": {"log10_prefactor_per_second_at_250_C": 17.2, "log10_rate_constant_per_second": {"r²SCAN+rVV10": [8.2, 9.9, 11.1], "rev-vdW-DF2": [9.5, 11.0, 11.9], "optB88-vdW": [7.1, 9.1, 10.4], "HSE06-D3(BJ)": [6.7, 8.7, 10.1], "ωB97M-V": [7.1, 9.1, 10.3], "spread": [2.8, 2.3, 1.8]}}}, "fastest_reaction_by_r²SCAN+rVV10_at_250_C": {"equation": "N–H* + MoCp₂H₂ → N–MoH₂(C₅H₅)* + CpH", "sort": "exchange of its C₅H₅ with the face's N–H", "lengths_at_its_top_Å": {"N–H, parting": 1.36, "H–C, forming": 1.33, "Mo–N, forming": 2.17}, "reaction_energy_with_the_by_product_in_the_gas_eV": {"r²SCAN+rVV10": 1.8, "rev-vdW-DF2": 1.73, "optB88-vdW": 1.5, "HSE06-D3(BJ)": 1.7, "ωB97M-V": 1.82, "spread": "0.32 eV (18%)"}, "the_same_with_the_product_settled_to_a_lower_form_which_the_rates_do_not_use_eV": {"r²SCAN+rVV10": 1.36, "rev-vdW-DF2": 1.35, "optB88-vdW": 1.15, "HSE06-D3(BJ)": 1.21, "ωB97M-V": 1.31, "spread": "0.21 eV (15%)"}, "desorption_barrier_of_the_by_product_eV": {"r²SCAN+rVV10": 1.24, "rev-vdW-DF2": 1.16, "optB88-vdW": 1.24, "HSE06-D3(BJ)": 1.14, "ωB97M-V": 1.03, "spread": "0.21 eV (17%)"}, "vibrations": "calculated", "log10_prefactor_per_second_at_250_C": 11.7}, "other_reactions": [{"equation": "N–H* + MoCp₂H₂ → N–MoH(C₅H₅)₂* + H₂", "r²SCAN+rVV10": {"reaction_energy_with_the_by_product_in_the_gas_eV": -0.03}}]}}, "inhibitor_on_the_clean_surfaces": {"Mo(110)": {"whole_molecule": {"held_by": "2 bonds between its S and the face's Mo", "shortest_distances_Å": {"its S to the face's Mo": 2.42}, "bader_charge_of_the_bound_molecule_e": -0.24, "binding_energy_eV": {"r²SCAN+rVV10": -2.05, "rev-vdW-DF2": -1.85, "optB88-vdW": -1.84, "spread": "0.21 eV (10%)"}, "vibrations": "calculated", "desorption": {"log10_prefactor_per_second_at_250_C": 18.1, "log10_rate_constant_per_second": {"r²SCAN+rVV10": [-5.5, -0.9, 2.1], "rev-vdW-DF2": [-3.1, 1.0, 3.7], "optB88-vdW": [-2.9, 1.1, 3.8], "spread": [2.6, 2.0, 1.7]}}}, "fastest_reaction_by_r²SCAN+rVV10_at_250_C": {"equation": "BuSH → SBu* + H*, by S–H scission", "sort": "scission of its S–H bond", "lengths_at_its_top_Å": {"S–H, parting": 1.41}, "bader_charge_of_the_gas's_atoms_at_its_end_e": -1.1, "vibrations": "calculated", "log10_prefactor_per_second_at_250_C": 12.3}, "other_reactions": [{"equation": "BuSH → C₄H₉S* + H*"}, {"equation": "BuSH → C₄H₉S* + H*, by C–H scission"}]}, "Si₃N₄": {"cell": "1.16 nm², 105 atoms before the gas, 1×1 k-points and 510 eV", "whole_molecule": {"held_by": "1 hydrogen bond between its H and the face's N and 1 hydrogen bond between its S and the face's H", "shortest_distances_Å": {"its H to the face's N": 2.03, "its S to the face's H": 2.5}, "bader_charge_of_the_bound_molecule_e": -0.04, "binding_energy_eV": {"r²SCAN+rVV10": -0.77, "rev-vdW-DF2": -0.71, "optB88-vdW": -0.87, "HSE06-D3(BJ)": -0.88, "ωB97M-V": -0.77, "spread": "0.17 eV (22%)"}, "vibrations": "calculated", "desorption": {"log10_prefactor_per_second_at_250_C": 17.4, "log10_rate_constant_per_second": {"r²SCAN+rVV10": [9.4, 10.9, 11.9], "rev-vdW-DF2": [10.1, 11.5, 12.4], "optB88-vdW": [8.2, 9.9, 11.1], "HSE06-D3(BJ)": [8.0, 9.8, 11.0], "ωB97M-V": [9.4, 10.9, 11.9], "spread": [2.1, 1.7, 1.4]}}}, "fastest_reaction_by_r²SCAN+rVV10_at_250_C": {"equation": "NH₂* + BuSH → SBu* + NH₃", "sort": "condensation of its S–H with the face's N–H group", "lengths_at_its_top_Å": {"S–H, parting": 2.42, "H–N, forming": 1.02, "Si–S, forming": 2.84}, "reaction_energy_with_the_by_product_in_the_gas_eV": {"r²SCAN+rVV10": -0.19, "rev-vdW-DF2": -0.22, "optB88-vdW": -0.29, "HSE06-D3(BJ)": -0.34, "ωB97M-V": -0.2, "spread": "0.15 eV (79%)"}, "the_same_with_the_product_settled_to_a_lower_form_which_the_rates_do_not_use_eV": {"r²SCAN+rVV10": -0.32, "optB88-vdW": -0.42, "HSE06-D3(BJ)": -0.46, "ωB97M-V": -0.36}, "desorption_barrier_of_the_by_product_eV": {"r²SCAN+rVV10": 0.54, "rev-vdW-DF2": 0.51, "optB88-vdW": 0.57, "HSE06-D3(BJ)": 0.56, "ωB97M-V": 0.55, "spread": "0.06 eV (11%)"}, "vibrations": "calculated", "log10_prefactor_per_second_at_250_C": 11.6}, "other_reactions": [{"equation": "BuSH → SBu* + H*, by S–H scission, opening one of the face's Si–N bonds", "notes_on_the_results": {"doubts": ["At 250 °C its product mostly falls back."]}}]}}, "inhibitor_layers": {"Mo(110)": {"form": "a layer of C₄H₉S from BuSH, held by S–Mo bonds (BuSH → C₄H₉S* + ½ H₂)", "molecules_in_the_cell": 9, "molecules_per_nm2": 5.9, "height_Å": 7.8, "bonds_to_the_face": {"S–Mo": {"for_each_molecule": 3.0, "mean_Å": 2.52}}, "share_of_the_face_hidden_from_above": 1.0, "widest_opening_from_above_Å": 0.0, "widest_opening_with_one_missing_Å": 0.5, "energy_of_adding_the_first_eV": {"r²SCAN+rVV10": -3.02, "rev-vdW-DF2": -2.81, "optB88-vdW": -2.8, "spread": "0.22 eV (7%)"}, "loss_by_heat": {"equation": "C₄H₉S* → C₄H₉* + S*", "doubts": ["Some of these results are doubtful; see the notes after them."], "reaction_energy_eV": {"r²SCAN+rVV10": -0.21, "rev-vdW-DF2": -0.24, "optB88-vdW": -0.14, "spread": "0.10 eV (48%)"}, "vibrations": "calculated and estimated", "notes_on_the_results": {"doubts": ["By r²SCAN+rVV10 at 250 °C its product mostly falls back, so its rate of crossing is an upper limit on its decomposing by this path.", "In C₄H₉S* → C₄H₉* + S* nothing was followed to the gas. Its products were reached by no joined path, and may still lie far above their lowest places. So the molecule may decompose nearly as fast as it crosses that top.", "Its reaction energy is that of a lower form of the product, to which no way was calculated.", "The layer is crowded, in that its weakest molecule gains 0.7 eV less than a lone one in r²SCAN+rVV10. Any one molecule's loss can relieve that, so a fast loss may only thin the layer."]}}, "loss_by_H₂": {"equation": "C₄H₉S* + H₂ → BuSH + H*", "doubts": ["Some of these results are doubtful; see the notes after them."], "reaction_energy_with_the_by_product_in_the_gas_eV": {"r²SCAN+rVV10": 1.88, "rev-vdW-DF2": 1.78, "optB88-vdW": 2.0, "spread": "0.22 eV (12%)"}, "vibrations": "calculated", "log10_rate_per_molecule_per_second": {"r²SCAN+rVV10": [-17.1, -10.2, -5.9], "rev-vdW-DF2": [-13.7, -7.8, -4.8], "optB88-vdW": [-15.5, -9.7, -6.6], "spread": [3.4, 2.4, 1.8]}, "notes_on_the_results": {"doubts": ["Its path passes through a minimum at -1.18 eV in r²SCAN+rVV10, and its rate includes the wait there, with another state's vibrations standing in for that minimum's.", "Its saddle is that of one stage of the reaction, and wasn't joined to the reactants and the product, so a higher one may lie on the way.", "The saddle relaxes back to a split H₂, whose energy is known only in r²SCAN+rVV10. The other methods' rates shift that by their median difference in 35 like losses on this face.", "This is of H₂'s binding. No bound state of the whole molecule was found.", "The layer is crowded, in that its weakest molecule gains 0.7 eV less than a lone one in r²SCAN+rVV10. Any one molecule's loss can relieve that, so a fast loss may only thin the layer."]}}}, "Si₃N₄": {"height_Å": 4.0, "bonds_to_the_face": {"S–Si": {"for_each_molecule": 1.0, "mean_Å": 2.16}}, "share_of_the_face_hidden_from_above": 0.75, "widest_opening_with_one_missing_Å": 5.9, "face's_protons_left_in_the_cell": {"N–H": 9}, "energy_of_adding_the_first_eV": {"r²SCAN+rVV10": -0.42, "rev-vdW-DF2": -0.42, "optB88-vdW": -0.54, "HSE06-D3(BJ)": -0.61, "ωB97M-V": -0.45, "spread": "0.19 eV (45%)"}, "notes_on_the_results": {"doubts": ["By r²SCAN+rVV10 this form wouldn't be taken up in 100 s at 100 Pa and then stay for a second, between 100 and 300 °C, so the layer may not form."]}}}, "precursor_on_a_full_layer": {"Mo(110)": {"note": "These take the layer as given, though r²SCAN+rVV10 doesn't show it to stay at 150 or 250 or 350 °C.", "cell": "1.54 nm², with 214 atoms in the slab and its layer, 2×2 k-points and a cutoff of 510 eV", "whole_molecule": {"held_by": "no bond or hydrogen bond, going by distances", "shortest_distances_Å": {"its H to an inhibitor's H": 2.19}, "height_of_its_Mo_above_the_undisturbed_layer's_highest_heavy_atom_Å": 4.1, "bader_charge_of_the_bound_molecule_e": 0.0, "binding_energy_eV": {"r²SCAN+rVV10": -0.41, "rev-vdW-DF2": -0.35, "optB88-vdW": -0.53, "spread": "0.18 eV (44%)"}, "vibrations": "estimated", "desorption": {"log10_rate_constant_per_second": {"r²SCAN+rVV10": ["at once", "at once", "at once"], "rev-vdW-DF2": ["at once", "at once", "at once"], "optB88-vdW": [12.1, 13.0, "at once"]}}}}, "Si₃N₄": "It wasn't calculated, since this layer isn't shown to stay at any of these temperatures, by any of the methods."}, "precursor_on_a_layer_with_one_molecule_missing": {"Mo(110)": {"note": "These take the layer as given, though r²SCAN+rVV10 doesn't show it to stay at 150 or 250 or 350 °C.", "cell": "1.54 nm², with 200 atoms in the slab and its layer, 2×2 k-points and a cutoff of 510 eV", "whole_molecule": {"held_by": "no bond or hydrogen bond, going by distances", "shortest_distances_Å": {"its H to an inhibitor's H": 2.09}, "height_of_its_Mo_above_the_undisturbed_layer's_highest_heavy_atom_Å": 3.3, "bader_charge_of_the_bound_molecule_e": 0.0, "binding_energy_eV": {"r²SCAN+rVV10": -0.49, "rev-vdW-DF2": -0.48, "optB88-vdW": -0.72, "spread": "0.24 eV (49%)"}, "vibrations": "estimated", "desorption": {"log10_rate_constant_per_second": {"r²SCAN+rVV10": [12.5, "at once", "at once"], "rev-vdW-DF2": [12.6, "at once", "at once"], "optB88-vdW": [9.8, 11.2, 12.1], "spread": [2.8, null, null]}}}}, "Si₃N₄": "It wasn't calculated, since this layer isn't shown to stay at any of these temperatures, by any of the methods."}, "comparison": {"about": "These are calculated steps on ideal slabs, and no forecast of whether or where a film grows, even where the methods agree. A rule that we built on such steps called 22 of 50 published cases of selective deposition rightly (44%), where always saying “no selectivity” gets 25. What follows comes from the same states as the rates above. The precursor's uptake is how often an empty site gains it for at least a second. Where the bound molecule stays that long, every collision is assumed to count, less any that a calculated saddle before that state turns back. Otherwise it's the collisions times the chance of its likeliest reaction that leaves its central atom there. It has a range where a product can fall back or carry that atom off, or where the whole molecule, if it ignored its neighbours, would fill most sites but leaves within a second, as the further step that uses that state up takes a second or no time. Where r²SCAN+rVV10 has a by-product leave within that second, its calculated exit is the further step, and gives no range. By our own criterion the inhibitor stays where a lone molecule takes the layer's form within 100 s at 100 Pa, and then can't return to the gas within a second. A form that loses an H to a metal, or an acidic one to a bare metallic nitride's N or a metal's adsorbed O (whose hop to the metal is assumed), stays instead unless it's over 0.2 eV uphill in free energy, with that H adsorbed or gone as H₂ at 0.1 Pa, and always where we lack the H's energy. The layer is then taken to be complete, unless heat removes one of its molecules, or takes one over the top of a scission on a metal (other than a β hydrogen's), within a second, which may only thin it, and the precursor then has no rate. Nor has it where a form that wouldn't last crosses such a top, or loses one of two fragments other than H, sooner than it returns to the gas. Otherwise, where no form stays the surface is taken to be clean, though a few molecules may still break there, and where only another form does, whose layer wasn't calculated, the precursor has no rate. A layer is full by our own cut-off on what a further molecule gains, and a missing molecule's site is as it was before the inhibitor came. Further bonds, cross-links and reactions of a molecule's leftover ligands are left out, and only a few sorts of loss were searched. A form that has given off a by-product is assumed not to return, though on a hydroxylated oxide it might, by taking a neighbouring OH's proton.", "the_inhibitor's_fate": {"Mo(110)": {"r²SCAN+rVV10": ["thins or decomposes", "thins or decomposes", "thins or decomposes"], "rev-vdW-DF2": ["thins or decomposes", "thins or decomposes", "thins or decomposes"], "optB88-vdW": ["thins or decomposes", "thins or decomposes", "thins or decomposes"]}, "Si₃N₄": {"r²SCAN+rVV10": ["reacts too slowly to stay", "reacts too slowly to stay", "reacts too slowly to stay"], "rev-vdW-DF2": ["reacts too slowly to stay", "reacts too slowly to stay", "reacts too slowly to stay"], "optB88-vdW": ["reacts too slowly to stay", "reacts too slowly to stay", "reacts too slowly to stay"], "HSE06-D3(BJ)": ["reacts too slowly to stay", "reacts too slowly to stay", "reacts too slowly to stay"], "ωB97M-V": ["reacts too slowly to stay", "reacts too slowly to stay", "reacts too slowly to stay"]}}, "log10_of_the_precursor's_uptake_on_Mo(110)_over_that_on_Si₃N₄": {"without the inhibitor": {"r²SCAN+rVV10": [21.8, 18.7, 16.6], "rev-vdW-DF2": [21.3, 18.3, 16.2], "optB88-vdW": [18.5, 16.1, 14.3], "spread": [3.3, 2.6, 2.3]}}, "at_250_C": {"without the inhibitor": "By r²SCAN+rVV10, on Mo(110) the precursor binds by 3.6 eV and stays, and is assumed to be taken up at every collision, which is an upper limit, as any barrier on its way in is left out. On Mo(110) its bound state already has a bond far longer than in the gas, and so is partly reacted. On Si₃N₄ the precursor is taken up by reacting (N–H* + MoCp₂H₂ → N–MoH₂(C₅H₅)* + CpH), at under 10^-10 s⁻¹. Its calculated uptake is at least tenfold faster on Mo(110) by all 3 methods."}}, "run_times": {"about": "Measured hours of all the calculations that this pair draws on, most of which other records share. A card is a GPU.", "programs": ["dft", "dft", "PET-MAD-S 1.6.0", "simple-dftd3 1.7"], "r²SCAN+rVV10": {"core_hours": 2239.83, "card_hours": 0.19}, "rev-vdW-DF2": {"core_hours": 285.61}, "optB88-vdW": {"core_hours": 288.66}, "HSE06-D3(BJ)": {"core_hours": 15.4, "card_hours": 0.07}, "ωB97M-V": {"core_hours": 61.92, "card_hours": 0.12}, "searches, and other runs": {"core_hours": 827.19, "card_hours": 0.29}}}